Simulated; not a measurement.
{"formula": "CaPuBr4", "space_group": "C2/m", "property": "relaxed structure and formation energy", "method": {"name": "r²SCAN+rVV10", "program": "dft", "known_error": "On compounds of Pa to Cm in our tests, with or without rVV10, it missed over 50 measured formation enthalpies by 0.07 to 0.08 eV per atom and 147 volumes by 2.2% on average."}, "notes": ["The values with spin–orbit coupling rest on a further run, with no atom moved and the spins started along c. All the others leave it out. With Pa to Cm we haven't tested the coupling's effect on the formation energy against measurement, and it can differ much between functionals and between programs.", "The hull is built from a list of measured and predicted phases of these elements, in the same method. Most of those were relaxed by a learned potential and then loosely by DFT, which in a few left the potential's cell as it was.", "In our tests the cohesive energies of Th to Cm missed by up to 1 eV per atom.", "The density takes Pu's mass number as 244.", "A label such as Br1 counts that element's sites, in the structure's order.", "The formation energy is relative to fcc Ca, distorted δ-Pu (not its usual form, antiferromagnetic in r²SCAN+rVV10, unlike the real metal) and solid Br₂.", "Our list of phases has no other structure of this formula, so none was compared.", "A partly filled 5f shell has several states in r²SCAN, and a calculation can end in one that is up to 0.1 eV per atom above the lowest, with another gap and another ranking of the magnetic orders. In our tests, r²SCAN's volumes for metals with moments on plutonium ran from 6% too small to 10% too large. In our tests, r²SCAN put plutonium's dihalides, Pu₂Cl₅ and Pu₂Br₅ 50 to 150 meV per atom below mixtures of the metal and the trihalide. That is doubtful, since a study of the phase diagram of Pu and PuCl₃ found no lower chloride (Los Alamos report LADC-5728).", "The moments on plutonium are the spins alone, without the orbital moment, which opposes the spin and is usually as large or larger. The real moments on plutonium, and their order, may be quite different, and in many such metals they vanish. With five 5f electrons plutonium's real moment is about 1 μB at most, and with six it is zero, so a larger spin here doesn't mean a larger real moment.", "Plutonium has no stable isotope, so this crystal is radioactive.", "Without a U, r²SCAN+rVV10 can turn an insulating oxide or halide with moments into a metal.", "r²SCAN+rVV10 can give a metal moments that are too large, or that the real one lacks, and can choose the wrong order."], "caution": "Some of these results are doubtful; see the notes after them.", "structure": {"cell": {"a": 12.57, "b": 4.266, "c": 7.57, "beta": 101.82}, "sites": [["Ca", "2a", 0, 0, 0], ["Pu", "2d", 0, 0.5, 0.5], ["Br", "4i", 0.1299, 0, 0.363], ["Br", "4i", 0.3742, 0, 0.1163]], "relaxed_in": "r²SCAN+rVV10", "before_relaxation": {"source": "a calculated one from the Alexandria database", "space_group": "C2/m", "cell": {"a": 13.99, "b": 4.281, "c": 7.557, "beta": 101.4}, "sites": [["Ca", "2a", 0, 0, 0], ["Pu", "2d", 0, 0.5, 0.5], ["Br", "4i", 0.1179, 0, 0.3674], ["Br", "4i", 0.3844, 0, 0.1185]]}}, "values": {"formation_energy_eV_per_atom": -2.022, "energy_above_hull_meV_per_atom": 35, "cohesive_energy_eV_per_atom": 4.0, "band_gap_eV": 0.0, "states_at_fermi_level_per_eV_per_atom": 0.07, "unenhanced_sommerfeld_coefficient_mJ_per_K2_per_mol_of_atoms": 0.16, "density_g_per_cm3": 5.05, "volume_Å3_per_atom": 33.11, "magnetic_order": "ferromagnetic", "kind_of_order_is_decided_in_this_method": false, "net_moment_μB_per_formula_unit": 6.0, "formation_energy_with_spin_orbit_eV_per_atom": -1.963, "band_gap_with_spin_orbit_eV": 0.0, "states_at_fermi_level_with_spin_orbit_per_eV_per_atom": 0.31, "dimensions_of_bonding": 2, "is_polar": false, "nearest_neighbours_Å": {"Ca–Br": 2.89, "Pu–Br": 3.0}, "neighbours": {"Ca": "6 Br (2 at 2.89 and 4 at 2.90 Å) [CaBr₆ octahedron, angles 85 to 95°]", "Pu": "6 Br (4 at 3.00 and 2 at 3.01 Å) [PuBr₆ octahedron, angles 83 to 97°]", "Br1": "1 Ca at 2.89 Å and 2 Pu at 3.00 Å", "Br2": "2 Ca at 2.90 Å and 1 Pu at 3.01 Å"}, "lowest_mixture_of_other_formulas": [{"formula": "CaBr2", "space_group": "R-3m", "share_of_atoms": 0.5, "formation_energy_eV_per_atom": -2.298, "structure_is_from": "Alexandria"}, {"formula": "Pu3Br7", "space_group": "P6_3mc", "share_of_atoms": 0.476, "formation_energy_eV_per_atom": -1.907, "structure_is_from": "Alexandria"}, {"formula": "Pu", "share_of_atoms": 0.024}], "energy_above_that_mixture_meV_per_atom": 35}, "notes_on_the_results": {"notes": ["DFT reaches this structure both by itself and after a learned potential has taken the relaxation's first steps. No distortion of lower symmetry was looked for, except any that an order of spins or orbitals brings, so the crystal may be unstable against one.", "The states at the Fermi level are averaged over about 0.1 eV. Its bands overlap so little that this average may be what gives it most of them, so they and the Sommerfeld coefficient are only rough.", "Through its 6 Br, Ca shares edges with 2 Ca and 4 Pu. Through its 6 Br, Pu shares edges with 4 Ca and 2 Pu.", "The strongest bonds, judged by their lengths, form layers, and the shortest contact between those is Br–Br at 3.89 Å.", "The CaBr₂ in the mixture lies 7 meV per atom below a measured form, which is in space group Pnnm (COD 4031227).", "The magnetic order is undecided, since the lowest states are too close to rank with confidence.", "It has no gap, as the valence and conduction bands overlap, by at least 0.03 eV. DFT can miss strong correlation in the 5f bands of plutonium, so the real states at the Fermi level may be quite different.", "With spin–orbit coupling it has no gap, as the valence and conduction bands, of both spins together, overlap by at least 0.06 eV. Without it there is none, as they overlap by at least 0.03 eV. The two overlaps come from different k-points, so a change in them needn't all be the coupling's."]}, "run_times": {"relaxation_and_ground_state": ["The learned potential PET-OMat, first guess at the structure, which DFT may not use (6 atoms): 8 s on 4 vCPUs (Intel Xeon).", "r²SCAN+rVV10 single point, 4 runs (6 atoms, spin-polarised): from 52 s (48 k-points) to 71 s (160 k-points, light settings) on 4 vCPUs (Intel Xeon), summing to 4.0 min.", "r²SCAN+rVV10 single point, 13 runs (spin-polarised, light settings): from 12 s (12 atoms, 64 k-points) to 64 s (24 atoms, 60 k-points) on 16 vCPUs, summing to 5.2 min.", "r²SCAN+rVV10 relaxation, 6 runs (spin-polarised): from 34 s (6 atoms, 200 k-points, 2 steps) to 6.6 min (6 atoms, 160 k-points, 18 steps) on 16 vCPUs (Intel Xeon), summing to 14 min.", "r²SCAN+rVV10 single point with band energies, 5 runs (6 atoms, 480 k-points, spin-polarised): from 37 s (bands at 320 k-points) to 87 s (bands at 9 k-points) on 16 vCPUs, summing to 5.0 min.", "r²SCAN+rVV10 single point with density of states (6 atoms, 108 k-points, 864-point k-mesh for the density of states, spin-polarised): 40 s on 16 vCPUs (Intel Xeon).", "r²SCAN+rVV10+SOC single point with density of states (6 atoms, 108 k-points, 864-point k-mesh for the density of states): 4.7 min on 16 vCPUs (Intel Xeon).", "r²SCAN+rVV10+SOC single point with band energies (6 atoms, 108 k-points, bands at 17 k-points): 2.2 min on 16 vCPUs (Intel Xeon).", "Together these used 8.7 vCPU-hours."]}}